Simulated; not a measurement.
{"formula": "LaAu2Zn5", "space_group": "Immm", "property": "electric field gradients and quadrupole couplings", "method": {"name": "r²SCAN", "program": "dft", "known_error": "These runs use's own PAW data, which differ from the ground state's."}, "notes": ["The gradients are for atoms at rest. Vzz is the tensor's principal value of largest size. A coupling is the size of eQVzz/h, for the isotope's tabulated quadrupole moment Q (Stone, IAEA, INDC(NDS)-0833, 2021). A site's number counts its element's sites in the structure's order.", "Spin–orbit coupling is left out, which can move the gradients at and beside Au. In our tests it moved some heavy elements' by next to nothing, and Bi's in Bi₂Se₃ by over half."], "caution": "Some of these results are doubtful; see the notes after them.", "structure": {"cell": {"a": 4.125, "b": 7.225, "c": 10.025}, "sites": [["La", "2a", 0, 0, 0], ["Au", "4j", 0.5, 0, 0.2466], ["Zn", "2d", 0.5, 0, 0.5], ["Zn", "8l", 0, 0.1814, 0.3665]], "relaxed_in": "r²SCAN", "starting_structure": "a calculated one from the Alexandria database"}, "values": {"sites": {"La": {"Vzz_1e21_V_per_m2": 12.0, "asymmetry": 0.67, "isotope": "139La", "quadrupole_coupling_size_MHz": 59.7, "highest_NQR_line_MHz": 12.2}, "Au": {"Vzz_1e21_V_per_m2": -12.9, "asymmetry": 0.25, "Vzz_axis": "along c (towards a neighbouring Zn)", "isotope": "197Au", "quadrupole_coupling_size_MHz": 170, "highest_NQR_line_MHz": 86.1}, "Zn1": {"Vzz_1e21_V_per_m2": -6.04, "asymmetry": 0.23, "isotope": "67Zn", "quadrupole_coupling_size_MHz": 17.8, "highest_NQR_line_MHz": 5.29}, "Zn2": {"Vzz_1e21_V_per_m2": -3.1, "asymmetry": 0.18, "isotope": "67Zn", "quadrupole_coupling_size_MHz": 9.16, "highest_NQR_line_MHz": 2.73}}}, "ground_state": {"method": "r²SCAN", "program": "dft", "energy_above_hull_meV_per_atom": 36, "magnetic_order": "none"}, "notes_on_the_results": {"notes": ["By Löwdin's projections in the DFT code, Au's d orbitals hold 9.72 electrons, and dxy + dx²−y² − (dxz + dyz)/2 − dz² is +0.03, with z along the axis of Vzz. These counts move charge from anions to cations, so they compare only between sites with like neighbours, and to about 0.03 electron. A positive imbalance makes Vzz more positive, but uneven p orbitals, which aren't counted, often outweigh it.", "The gradient at Au is less sure than the known error says. Those of linear gold(I) were 11 to 38% too small, and those of square-planar gold(III) up to 1.9 mm/s off, most of all where the measured one is near zero.", "At La, Zn1 and Zn2, a coarser mesh of k-points may change the gradient by up to a quarter, or by 0.04 × 10²¹ V/m² where it is small."]}, "run_times": {"this_property": ["r²SCAN single point with electric field gradients (8 atoms, 2,560 k-points): 2.5 min on 4 vCPUs (Intel Xeon).", "r²SCAN single point with electric field gradients on a coarser k-mesh as a check (8 atoms, 1,536 k-points): 1.9 min on 4 vCPUs (Intel Xeon).", "r²SCAN single point (8 atoms, 576 k-points): 28 s on 4 vCPUs (AMD EPYC).", "Together these used 19 vCPU-minutes."]}}